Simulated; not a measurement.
{"formula": "VCo2Zn", "space_group": "P4/mmm", "property": "Bader charges", "method": {"name": "r²SCAN, with Bader's analysis of the density", "program": "our DFT code", "known_error": "In our tests on over 100 crystals, our DFT code's and VASP's mean charges of an element differed by 0.01 e in the median, and by about 0.3 e at most, in perchlorates, where our DFT code's match a calculation with all the electrons."}, "notes": ["A Bader charge is not an oxidation state: in a salt it's usually smaller, and in an alloy it also counts how the atoms share the space.", "Our own script averages the atoms' charges, and gives any maximum of the density on a bond between two like atoms of a non-metal or metalloid to those atoms.", "Electrons between the atoms, as in an electride, count as an atom's unless the density has a maximum there.", "The remaining notes are on the crystal's structure and ground state.", "r²SCAN puts the magnetic metals Cr, Fe and Co too low in energy beside many of their compounds, so one that has been made can seem unstable, most of all where that element is among its competing phases.", "r²SCAN can give a metal moments that are too large, or that the real one lacks, and can choose the wrong order."], "caution": "The crystal's structure or ground state is in some doubt; see the notes after the results.", "values": {"mean_charges_e": {"V": 1.02, "Co": -0.55, "Zn": 0.07}, "mean_basin_volumes_Å3": {"V": 9.4, "Co": 12.9, "Zn": 11.9}}, "structure": {"cell": {"a": 2.862, "c": 5.765}, "sites": [["V", "1a", 0, 0, 0], ["Co", "2h", 0.5, 0.5, 0.237], ["Zn", "1b", 0, 0, 0.5]], "relaxed_in": "r²SCAN", "starting_structure": "a calculated one from the Open Quantum Materials Database"}, "ground_state": {"method": "r²SCAN", "program": "our DFT code", "energy_above_hull_meV_per_atom": 42, "magnetic_order": "antiferromagnetic"}, "notes_on_the_results": {"notes": ["The remaining notes are on the crystal's structure and ground state.", "The crystal lies 42 meV per atom above another structure of this formula, one from the Materials Project in space group Fm-3m.", "In its magnetic order, a distortion strains the crystal by up to 2.0%, which is averaged out in the structure that is given."]}, "run_times": {"this_property": ["Our DFT code, r²SCAN single point with Bader charges (8 atoms, 2,048 k-points, spin-polarised): 88 s on 16 vCPUs (AMD EPYC)."]}}